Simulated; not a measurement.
{"series": "Al adatoms at a close-packed step of metals' fcc (100) faces", "what_changes": "the substrate's metal", "about": "These values are gathered from the members' own records, and the series may have further members that aren't given here. A pair of members is compared in the methods that have both. The methods disagree on it if two put it in opposite orders, each by more than any stated margin, and it's otherwise too close to tell if one is within that margin. Signs are counted likewise. A percentage is null where the mean size is within the margin. Agreement between methods doesn't show that they're right.", "quantities": [{"quantity": "barrier for hopping along the step's foot, in eV", "methods_and_checks": ["Plane-wave PAW in the DFT code. Sites and paths were searched on a learned potential that was corrected to each member's first method, and were converged in every semilocal one, while any hybrid's values are single points. The steps lie only four to six rows apart, and wider terraces weren't tried. That, the slab's thinness and its k-mesh can each move a small value by a large part of itself. A barrier for hopping is the highest saddle on the lowest route that was found from the adatom's lowest site to a copy of it, less that site's energy. Against 5 measured barriers along steps, r²SCAN+rVV10's median error is 35% (0.27 eV), and against 10 measured Ehrlich–Schwoebel barriers it is 0.15 eV (120% of their mean size), with 0.68 eV the worst. PBEsol's are 39% and 136%, and RPBE's 30% and 98%. Always guessing the median measured value would err by 18% and 0.05 eV (44%), so both miss our marks. It was noticed afterwards that one measured descent probably counts from a trap at the step's brink. Counted so, r²SCAN+rVV10's median error falls to 0.10 eV (85%), which still misses. Real steps have kinks, at which descent can be easier."], "members": [{"member": "Al(100)", "r²SCAN+rVV10": 0.316, "PBEsol": 0.275, "RPBE": 0.259}, {"member": "fcc Co(100)", "note": "Its own record lists a doubt.", "RPBE": 0.32, "r²SCAN+rVV10": 0.349}, {"member": "Ni(100)", "RPBE": 0.404, "r²SCAN+rVV10": 0.484}, {"member": "Cu(100)", "r²SCAN+rVV10": 0.356, "PBEsol": 0.345, "RPBE": 0.314}, {"member": "Rh(100)", "note": "Its own record lists a doubt.", "PBEsol": 0.665, "r²SCAN+rVV10": 0.69, "RPBE": 0.627}, {"member": "Pd(100)", "note": "Its own record lists a doubt.", "PBEsol": 0.702, "r²SCAN+rVV10": 0.711, "RPBE": 0.672}, {"member": "Ag(100)", "r²SCAN+rVV10": 0.419, "PBEsol": 0.449, "RPBE": 0.385}, {"member": "Ir(100)", "r²SCAN+rVV10": 0.8, "PBEsol": 0.767, "RPBE": 0.731}, {"member": "Pt(100)", "note": "Its own record lists a doubt.", "r²SCAN+rVV10": 0.793, "PBEsol": 0.785, "RPBE": 0.738}, {"member": "Au(100)", "note": "Its own record lists a doubt.", "r²SCAN+rVV10": 0.656, "PBEsol": 0.679, "RPBE": 0.601}], "agreement": {"margin": 0.02, "RPBE against r²SCAN+rVV10": {"on_each_member's_sign": {"agree": 10, "disagree": 0}, "on_each_pair's_order": {"agree": 42, "disagree": 0, "too_close_to_tell": 3}, "mean_difference": -0.0523, "mean_absolute_difference_as_percent_of_the_mean_size": 9.4, "mean_absolute_difference_in_changes_between_members_as_percent_of_their_mean_size": 8.5}, "PBEsol against r²SCAN+rVV10": {"on_each_member's_sign": {"agree": 8, "disagree": 0}, "on_each_pair's_order": {"agree": 26, "disagree": 0, "too_close_to_tell": 2}, "mean_difference": -0.00925, "mean_absolute_difference_as_percent_of_the_mean_size": 3.8, "mean_absolute_difference_in_changes_between_members_as_percent_of_their_mean_size": 12.8}}}, {"quantity": "Ehrlich–Schwoebel barrier, by a hop, in eV", "methods_and_checks": ["Plane-wave PAW in the DFT code. Sites and paths were searched on a learned potential that was corrected to each member's first method, and were converged in every semilocal one, while any hybrid's values are single points. The steps lie only four to six rows apart, and wider terraces weren't tried. That, the slab's thinness and its k-mesh can each move a small value by a large part of itself. An Ehrlich–Schwoebel barrier is the descent's saddle less that of the terrace's hop. Against 5 measured barriers along steps, r²SCAN+rVV10's median error is 35% (0.27 eV), and against 10 measured Ehrlich–Schwoebel barriers it is 0.15 eV (120% of their mean size), with 0.68 eV the worst. PBEsol's are 39% and 136%, and RPBE's 30% and 98%. Always guessing the median measured value would err by 18% and 0.05 eV (44%), so both miss our marks. It was noticed afterwards that one measured descent probably counts from a trap at the step's brink. Counted so, r²SCAN+rVV10's median error falls to 0.10 eV (85%), which still misses. Real steps have kinks, at which descent can be easier."], "members": [{"member": "Al(100)", "r²SCAN+rVV10": 0.203, "PBEsol": 0.216, "RPBE": 0.141}, {"member": "fcc Co(100)", "note": "Its own record lists a doubt.", "RPBE": 0.328, "r²SCAN+rVV10": 0.252}, {"member": "Ni(100)", "RPBE": 0.302, "r²SCAN+rVV10": 0.536}, {"member": "Cu(100)", "r²SCAN+rVV10": 0.293, "PBEsol": 0.297, "RPBE": 0.231}, {"member": "Rh(100)", "note": "Its own record lists a doubt.", "PBEsol": 0.412, "r²SCAN+rVV10": 0.42, "RPBE": 0.334}, {"member": "Pd(100)", "note": "Its own record lists a doubt.", "PBEsol": 0.273, "r²SCAN+rVV10": 0.301, "RPBE": 0.21}, {"member": "Ag(100)", "r²SCAN+rVV10": 0.256, "PBEsol": 0.257, "RPBE": 0.206}, {"member": "Ir(100)", "r²SCAN+rVV10": 0.365, "PBEsol": 0.342, "RPBE": 0.28}, {"member": "Pt(100)", "note": "Its own record lists a doubt.", "r²SCAN+rVV10": 0.198, "PBEsol": 0.195, "RPBE": 0.14}, {"member": "Au(100)", "note": "Its own record lists a doubt.", "r²SCAN+rVV10": 0.105, "PBEsol": 0.119, "RPBE": 0.067}], "agreement": {"margin": 0.02, "RPBE against r²SCAN+rVV10": {"on_each_member's_sign": {"agree": 10, "disagree": 0}, "on_each_pair's_order": {"agree": 35, "disagree": 5, "too_close_to_tell": 5}, "mean_difference": -0.069, "mean_absolute_difference_as_percent_of_the_mean_size": 28.7, "mean_absolute_difference_in_changes_between_members_as_percent_of_their_mean_size": 53.2}, "PBEsol against r²SCAN+rVV10": {"on_each_member's_sign": {"agree": 8, "disagree": 0}, "on_each_pair's_order": {"agree": 25, "disagree": 0, "too_close_to_tell": 3}, "mean_difference": -0.00375, "mean_absolute_difference_as_percent_of_the_mean_size": 4.4, "mean_absolute_difference_in_changes_between_members_as_percent_of_their_mean_size": 15.2}}}, {"quantity": "Ehrlich–Schwoebel barrier, by exchange, in eV", "methods_and_checks": ["Plane-wave PAW in the DFT code. Sites and paths were searched on a learned potential that was corrected to each member's first method, and were converged in every semilocal one, while any hybrid's values are single points. The steps lie only four to six rows apart, and wider terraces weren't tried. That, the slab's thinness and its k-mesh can each move a small value by a large part of itself. An Ehrlich–Schwoebel barrier is the descent's saddle less that of the terrace's hop. Against 5 measured barriers along steps, r²SCAN+rVV10's median error is 35% (0.27 eV), and against 10 measured Ehrlich–Schwoebel barriers it is 0.15 eV (120% of their mean size), with 0.68 eV the worst. PBEsol's are 39% and 136%, and RPBE's 30% and 98%. Always guessing the median measured value would err by 18% and 0.05 eV (44%), so both miss our marks. It was noticed afterwards that one measured descent probably counts from a trap at the step's brink. Counted so, r²SCAN+rVV10's median error falls to 0.10 eV (85%), which still misses. Real steps have kinks, at which descent can be easier."], "members": [{"member": "Al(100)", "r²SCAN+rVV10": -0.195, "PBEsol": -0.24, "RPBE": -0.2}, {"member": "fcc Co(100)", "note": "Its own record lists a doubt.", "RPBE": 0.239, "r²SCAN+rVV10": 0.261}, {"member": "Ni(100)", "RPBE": 0.091, "r²SCAN+rVV10": 0.34}, {"member": "Cu(100)", "r²SCAN+rVV10": -0.067, "PBEsol": -0.063, "RPBE": -0.145}, {"member": "Rh(100)", "note": "Its own record lists a doubt.", "PBEsol": 0.269, "r²SCAN+rVV10": 0.156, "RPBE": 0.077}, {"member": "Pd(100)", "note": "Its own record lists a doubt.", "PBEsol": -0.717, "r²SCAN+rVV10": -0.732, "RPBE": -0.86}, {"member": "Ag(100)", "r²SCAN+rVV10": -0.284, "PBEsol": -0.317, "RPBE": -0.354}, {"member": "Ir(100)", "r²SCAN+rVV10": 0.58, "PBEsol": 0.702, "RPBE": 0.489}, {"member": "Pt(100)", "note": "Its own record lists a doubt.", "r²SCAN+rVV10": -0.521, "PBEsol": -0.434, "RPBE": -0.614}, {"member": "Au(100)", "note": "Its own record lists a doubt.", "r²SCAN+rVV10": -0.524, "PBEsol": -0.585}], "agreement": {"margin": 0.02, "RPBE against r²SCAN+rVV10": {"on_each_member's_sign": {"agree": 9, "disagree": 0}, "on_each_pair's_order": {"agree": 34, "disagree": 1, "too_close_to_tell": 1}, "mean_difference": -0.0906, "mean_absolute_difference_as_percent_of_the_mean_size": 26.0, "mean_absolute_difference_in_changes_between_members_as_percent_of_their_mean_size": 14.6}, "PBEsol against r²SCAN+rVV10": {"on_each_member's_sign": {"agree": 8, "disagree": 0}, "on_each_pair's_order": {"agree": 27, "disagree": 0, "too_close_to_tell": 1}, "mean_difference": 0.0253, "mean_absolute_difference_as_percent_of_the_mean_size": 15.7, "mean_absolute_difference_in_changes_between_members_as_percent_of_their_mean_size": 17.4}}}, {"quantity": "energy at the step's foot, from the terrace, in eV", "methods_and_checks": ["Plane-wave PAW in the DFT code. Sites and paths were searched on a learned potential that was corrected to each member's first method, and were converged in every semilocal one, while any hybrid's values are single points. The steps lie only four to six rows apart, and wider terraces weren't tried. That, the slab's thinness and its k-mesh can each move a small value by a large part of itself. It is negative where the step's foot binds the adatom more strongly than the terrace does. It wasn't checked against measurements."], "members": [{"member": "Al(100)", "r²SCAN+rVV10": -0.321, "PBEsol": -0.319, "RPBE": -0.24}, {"member": "fcc Co(100)", "note": "Its own record lists a doubt.", "RPBE": -0.491, "r²SCAN+rVV10": -0.743}, {"member": "Ni(100)", "RPBE": -0.489, "r²SCAN+rVV10": -0.448}, {"member": "Cu(100)", "r²SCAN+rVV10": -0.506, "PBEsol": -0.498, "RPBE": -0.413}, {"member": "Rh(100)", "note": "Its own record lists a doubt.", "PBEsol": -0.427, "r²SCAN+rVV10": -0.411, "RPBE": -0.364}, {"member": "Pd(100)", "note": "Its own record lists a doubt.", "PBEsol": -0.428, "r²SCAN+rVV10": -0.367, "RPBE": -0.334}, {"member": "Ag(100)", "r²SCAN+rVV10": -0.328, "PBEsol": -0.344, "RPBE": -0.255}, {"member": "Ir(100)", "r²SCAN+rVV10": -0.225, "PBEsol": -0.254, "RPBE": -0.194}, {"member": "Pt(100)", "note": "Its own record lists a doubt.", "r²SCAN+rVV10": -0.19, "PBEsol": -0.194, "RPBE": -0.151}, {"member": "Au(100)", "note": "Its own record lists a doubt.", "r²SCAN+rVV10": -0.079, "PBEsol": -0.092, "RPBE": -0.038}], "agreement": {"margin": 0.02, "RPBE against r²SCAN+rVV10": {"on_each_member's_sign": {"agree": 10, "disagree": 0}, "on_each_pair's_order": {"agree": 42, "disagree": 1, "too_close_to_tell": 2}, "mean_difference": 0.0649, "mean_absolute_difference_as_percent_of_the_mean_size": 20.2, "mean_absolute_difference_in_changes_between_members_as_percent_of_their_mean_size": 35.6}, "PBEsol against r²SCAN+rVV10": {"on_each_member's_sign": {"agree": 8, "disagree": 0}, "on_each_pair's_order": {"agree": 26, "disagree": 0, "too_close_to_tell": 2}, "mean_difference": -0.0161, "mean_absolute_difference_as_percent_of_the_mean_size": 6.1, "mean_absolute_difference_in_changes_between_members_as_percent_of_their_mean_size": 15.0}}}, {"quantity": "adsorption energy at the step's foot, in eV", "methods_and_checks": ["Plane-wave PAW in the DFT code. Sites and paths were searched on a learned potential that was corrected to each member's first method, and were converged in every semilocal one, while any hybrid's values are single points. The steps lie only four to six rows apart, and wider terraces weren't tried. That, the slab's thinness and its k-mesh can each move a small value by a large part of itself. An adsorption energy is from the clean slab and the free atom, and is negative where the atom binds. Against 26 measured adsorption energies of metal atoms, nearly all on metals, r²SCAN+rVV10's median error is 26% (0.53 eV; always guessing the measured median gives 15%), and it binds too strongly in 21. That misses our mark of 10%."], "members": [{"member": "Al(100)", "r²SCAN+rVV10": -3.482, "PBEsol": -3.533, "RPBE": -2.924}, {"member": "fcc Co(100)", "note": "Its own record lists a doubt.", "RPBE": -4.007, "r²SCAN+rVV10": -4.684}, {"member": "Ni(100)", "RPBE": -4.373, "r²SCAN+rVV10": -5.109}, {"member": "Cu(100)", "r²SCAN+rVV10": -4.234, "PBEsol": -4.293, "RPBE": -3.413}, {"member": "Rh(100)", "note": "Its own record lists a doubt.", "PBEsol": -5.977, "r²SCAN+rVV10": -5.977, "RPBE": -5.046}, {"member": "Pd(100)", "note": "Its own record lists a doubt.", "PBEsol": -6.174, "r²SCAN+rVV10": -6.056, "RPBE": -5.199}, {"member": "Ag(100)", "r²SCAN+rVV10": -3.589, "PBEsol": -3.816, "RPBE": -2.852}, {"member": "Ir(100)", "r²SCAN+rVV10": -6.275, "PBEsol": -6.193, "RPBE": -5.274}, {"member": "Pt(100)", "note": "Its own record lists a doubt.", "r²SCAN+rVV10": -6.464, "PBEsol": -6.369, "RPBE": -5.469}, {"member": "Au(100)", "note": "Its own record lists a doubt.", "r²SCAN+rVV10": -4.595, "PBEsol": -4.728, "RPBE": -3.826}], "agreement": {"margin": 0.02, "all methods": {"on_each_member's_sign": {"agree": 10, "disagree": 0}, "on_each_pair's_order": {"agree": 43, "disagree": 1, "too_close_to_tell": 1}}, "RPBE against r²SCAN+rVV10": {"on_each_member's_sign": {"agree": 10, "disagree": 0}, "on_each_pair's_order": {"agree": 44, "disagree": 1}, "mean_difference": 0.808, "mean_absolute_difference_as_percent_of_the_mean_size": 16.0, "mean_absolute_difference_in_changes_between_members_as_percent_of_their_mean_size": 12.8}, "PBEsol against r²SCAN+rVV10": {"on_each_member's_sign": {"agree": 8, "disagree": 0}, "on_each_pair's_order": {"agree": 27, "disagree": 0, "too_close_to_tell": 1}, "mean_difference": -0.0514, "mean_absolute_difference_as_percent_of_the_mean_size": 1.9, "mean_absolute_difference_in_changes_between_members_as_percent_of_their_mean_size": 9.0}}}]}